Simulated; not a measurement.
{"formula": "Pd3Cu4Au2", "space_group": "C2/m", "property": "plasma frequency and Fermi velocity", "method": {"name": "r²SCAN", "program": "The DFT code and BoltzTraP2 26.3.1", "known_error": "In our tests on 28 metals, its plasma frequencies missed the measured ones by 13% in the median and were mostly too high, most of all in the magnets Fe and FeSn, at 1.7 and 2.6 times the measured."}, "notes": ["BoltzTraP2 interpolated the bands from 3682 irreducible k-points. The sums over the Fermi surface are at 300 K, without spin–orbit coupling. The plasma frequency is Drude's, unscreened. All electrons are taken to have one mean free path λ, which isn't calculated. Correlations that make electrons heavier are left out."], "structure": {"cell": {"a": 8.241, "b": 3.927, "c": 8.028, "beta": 103.88}, "sites": [["Pd", "2a", 0, 0, 0], ["Pd", "4i", 0.3359, 0, 0.4363], ["Cu", "4i", 0.0037, 0, 0.3381], ["Cu", "4i", 0.335, 0, 0.1106], ["Au", "4i", 0.3314, 0, 0.7819]], "relaxed_in": "r²SCAN", "starting_structure": "a calculated one from the Alexandria database"}, "values": {"plasma_frequency_eV": 5.81, "rms_fermi_velocity_1e5_m_per_s": 8.38, "resistivity_times_mean_free_path_1e-16_ohm_m2": 12.6, "lowest_plasma_frequency_eV": 5.02, "highest_plasma_frequency_eV": 6.48, "resistivity_times_mean_free_path_along_best_axis_1e-16_ohm_m2": 10.6, "resistivity_times_mean_free_path_along_worst_axis_1e-16_ohm_m2": 16.2}, "ground_state": {"method": "r²SCAN", "program": "dft", "energy_above_hull_meV_per_atom": 12, "magnetic_order": "none"}, "notes_on_the_results": {"notes": ["The plasma frequency is 6.48 eV at 14° from [10−1], 5.85 at 13° from [101] and 5.02 along b, with a root mean square of 5.81. On their own k-mesh, these sums have 0.26 states per eV and atom at the Fermi level.", "The resistivity times λ is 10.6 × 10⁻¹⁶ Ω m² at 4° from [10−1], 12.4 at 3° from [101] and 16.2 along b, with a harmonic mean of 12.6."]}, "run_times": {"this_property": ["r²SCAN single point with band energies, 11 runs (9 atoms, 384 k-points): from 12 s (bands at 164 k-points) to 25 s (bands at 921 k-points) on 16 vCPUs (AMD EPYC), summing to 3.4 min.", "BoltzTraP2, band interpolation and Boltzmann transport, 3 runs (9 atoms, 5 bands): from 10 s (164 irreducible k-points) to 14 s (432 irreducible k-points) on 4 vCPUs (AMD EPYC), summing to 37 s.", "BoltzTraP2, band interpolation and Boltzmann transport (9 atoms, 5 bands, 3,682 irreducible k-points): 41 s on 32 vCPUs (AMD EPYC).", "Together these used 78 vCPU-minutes."]}}